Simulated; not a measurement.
{"formula": "LaCH", "space_group": "C2/m", "property": "electric field gradients and quadrupole couplings", "method": {"name": "r²SCAN", "program": "dft", "known_error": "In our tests on 74 crystals, 83 quadrupole couplings of various elements lay typically 10% from the measured ones, and within 25% four times in five, though small ones can be far off."}, "notes": ["The gradients are for atoms at rest. Vzz is the tensor's principal value of largest size. A coupling is the size of eQVzz/h, for the isotope's tabulated quadrupole moment Q (Stone, IAEA, INDC(NDS)-0833, 2021).", "Our tests had no ²H. Where water or a CH₃, NH₃ or NH₄ group turns, a measured coupling is an average, and can be far smaller."], "caution": "Some of these results are doubtful; see the notes after them.", "structure": {"cell": {"a": 7.302, "b": 4.012, "c": 6.694, "beta": 94.98}, "sites": [["La", "4i", 0.1485, 0, 0.2447], ["C", "4i", 0.4311, 0, 0.0558], ["H", "4i", 0.1864, 0, 0.611]], "relaxed_in": "r²SCAN", "starting_structure": "a calculated one from the Open Quantum Materials Database"}, "values": {"sites": {"La": {"Vzz_1e21_V_per_m2": -6.22, "asymmetry": 0.13, "Vzz_axis": "towards a neighbouring C", "isotope": "139La", "quadrupole_coupling_size_MHz": 31.0, "highest_NQR_line_MHz": 6.63}, "C": {"Vzz_1e21_V_per_m2": -5.39, "asymmetry": 0.0}, "H": {"Vzz_1e21_V_per_m2": -0.13, "asymmetry": 0.59, "isotope": "2H", "quadrupole_coupling_size_MHz": 0.0086, "highest_NQR_line_MHz": 0.0078}}}, "ground_state": {"method": "r²SCAN", "program": "dft", "energy_above_hull_meV_per_atom": 0, "magnetic_order": "none"}, "notes_on_the_results": {"notes": ["At C and H, a coarser mesh of k-points may change the gradient by up to a quarter, or by 0.04 × 10²¹ V/m² where it is small."]}, "run_times": {"this_property": ["r²SCAN single point with electric field gradients, 2 runs (6 atoms): 7 s (2,048 k-points) and 61 s (4,056 k-points) on 16 vCPUs (Intel Xeon)."]}}